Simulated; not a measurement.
{"film": "amorphous As₂Se₃", "guest": "Rh", "method": "Plane-wave PAW DFT in our DFT code, at Γ, in fixed periodic cells with one added atom of the guest. Many starts were proposed by a learned potential, and r²SCAN found every structure here, with a cutoff of 330 eV, coarse grids and a held total spin. Energies are single points at those structures, with a free spin and the program's search for lower electronic states, in r²SCAN, r²SCAN+rVV10 and PBEsol at 570 eV, and in HSE06 and DD-PBE0 at 510 eV. (The cutoffs are smooth, and the program's warnings quote their upper ends, 10% higher.) Another method may prefer another site, spin or path than r²SCAN's. DD-PBE0 is PBE0 with 1/ε∞ of exact exchange, here 0.13. A full shell with a wide gap was tested for a magnetic state only in r²SCAN. There is no spin–orbit coupling, and no thermal or zero-point term. A cell's highest filled and lowest empty Kohn–Sham levels are given where they lie at the guest, shifted for its images, which can put them outside the gap.", "cells": "The film is modelled by 6 periodic cells, with no surface, which were chosen from 10 for a low energy and a wide gap. First a learned NEP potential quenched them from the melt at a median rate of about 0.5 K/ps under 0.3 GPa, and the learned PET-MAD-S 1.6 annealed those. r²SCAN, in an earlier build of our DFT code, then aged each by keeping whichever of over 100 local disturbances lowered it, and r²SCAN+rVV10 relaxed it to zero stress. This record uses 2 of them.", "check_against_measurements": "We found no measured energy of solution or charge level to check these against. The charges missed their comparison: cells with Cu, Ag or Au are stablest at −1 at mid-gap, while tracers of all three drift as about +1 in the real glass. In HSE06, +1 lies under 0.1 eV higher (4% of the gap or less). The guest's Bader charge is nearly the same at both, so the glass holds the two further electrons. Ten ions' bonds in silica, two silicate glasses and As₂Se₃ were a mean of 3.7% from those in X-ray absorption, and mostly too long, which missed our mark of 3%. The measured ions have compensating charges nearby, which these lack, and six are in a glass of another composition.", "known_errors": "Cells scatter by a median 0.14 eV, and in 10 trials another seed's first search moved the stablest energy by a mean of 0.15 eV (each about 6% of a typical one), and at worst by 0.65 eV. In cells four times as large, 9 energies at charge +1 moved by a mean of 0.02 eV (about 1%), 16 at +2 by 0.10 eV (2%), and 10 at higher charges by 0.25 eV (5%), and at worst by 0.53 eV. About a tenth of charged sites have a potential that is centred away from the guest, and can be further off. VASP's r²SCAN, at the same structures, differed from 21 energies of solution by a mean of 0.04 eV (1.5%). A search twice as hard found a site over 0.1 eV lower for 16 of 81 charges, and ended that much higher for 3. Real films have rarer and deeper sites, and other defects, than a few small cells do, and their density may differ.", "film_alone": {"atoms_in_a_cell": {"As": 42, "Se": 63}, "density_g_per_cm3": 4.47, "r²SCAN_permittivity_at_Γ_as_a_median_of_three_cells": {"static": 10.57, "optical": 7.47}, "gap_at_Γ_eV": {"r²SCAN": 1.52, "r²SCAN+rVV10": 1.5, "PBEsol": 1.23, "HSE06": 2.0, "DD-PBE0": 2.0}, "flaws_summed_over_these_cells": {"As with 4 bonds": 1, "Se with 3 bonds": 2, "Se with 1 bonds": 1}}, "definitions": "An energy of solution is that of moving one atom from its own crystal (fcc Rh, relaxed in each semilocal method on a dense mesh), or from the vacuum, to the lowest site found in a cell. Any electrons go to or from the middle of that method's gap. A real contact sets another Fermi level, and each eV higher adds the charge × 1 eV, so a negative energy needn't mean that the metal dissolves. A charge is the whole cell's, and needn't be the guest's oxidation state. Its images are corrected by Kumagai and Oba's scheme. Charges from −1 to +3 were tried. A learned potential relaxed over 100 starts in a cell, in its voids and its bonds, and at each charge r²SCAN relaxed the lowest few and some others. In cell 2 r²SCAN also started from low sites found there for Ir. The guest replaces no atom, so a slow reaction with the film could end lower. A charge has values only if r²SCAN leaves no loose electron, hole or spin in the film in at least half of the cells, though the film's own bonds may take up or give a pair of electrons. A level under 0 or over the gap lies in a band. Two of the film's atoms count as bonded up to 0.33 Å over their covalent radii's sum, unless both are Si, Ge, B or P and they share two or more N, O or C neighbours. A bond is listed as broken or made only if their distance also changes by over 0.5 Å, and a metal's contacts with metals, Si or Ge aren't listed.", "stablest_charge_at_mid-gap": {"r²SCAN": "−1", "r²SCAN+rVV10": "−1", "PBEsol": "−1", "HSE06": "−1", "DD-PBE0": "−1"}, "its_mean_energy_of_solution_eV": {"from_its_crystal": {"r²SCAN+rVV10": -1.03, "PBEsol": -1.18}, "from_the_free_atom": {"r²SCAN": -6.42, "r²SCAN+rVV10": -6.82, "PBEsol": -7.85, "HSE06": -5.58, "DD-PBE0": -6.03}}, "references'_moments_μB": {"the_free_atom": 3.0}, "mean_charge_levels_over_the_valence_edge_eV": {"r²SCAN": {"+3/+1": 0.11, "+1/−1": 0.61}, "r²SCAN+rVV10": {"+3/+1": 0.11, "+1/−1": 0.59}, "PBEsol": {"+3/+1": 0.16, "+1/−1": 0.43}, "HSE06": {"+3/+1": 0.41, "+1/−1": 0.91}, "DD-PBE0": {"+3/+1": 0.42, "+1/−1": 0.88}}, "methods_agree_on": {"the_stablest_charge": true, "the_sign_from_its_crystal": true, "the_sign_from_the_free_atom": true}, "by_charge": {"−1": {"mean_from_its_crystal_eV": {"r²SCAN+rVV10": -1.03, "PBEsol": -1.18}, "mean_from_the_free_atom_eV": {"r²SCAN": -6.42, "r²SCAN+rVV10": -6.82, "PBEsol": -7.85, "HSE06": -5.58, "DD-PBE0": -6.03}, "r²SCAN_lowest_sites": {"cell 1": {"charge_correction_in_that_eV": 0.1, "film's_bonds_changed": {"broken": {"As–Se": 3, "Se–Se": 1}, "made": {"As–Se": 2}}, "neighbours_Å": "As 2.38, Se 2.44, Se 2.46, Se 2.47, Se 2.53, Se 2.66", "guest's_Bader_charge_e": 0.22, "cell's_moment_μB": 0, "atoms_within_3.6_Å_of_the_guest_xyz": "As -1.34 -1.90 0.50; Se 0.92 0.56 2.19; Se 1.78 -1.59 -0.61; Se -1.69 1.64 0.74; Se -0.62 0.02 -2.46; Se 1.21 2.16 -0.97; As 1.68 -0.87 -2.88"}, "cell 2": {"from_its_crystal_eV": -1.46, "charge_correction_in_that_eV": 0.11, "film's_bonds_changed": {"broken": {"As–Se": 11}, "made": {"As–Se": 8, "As–As": 1}}, "neighbours_Å": "As 2.36, As 2.40, Se 2.49, Se 2.50, Se 2.50, Se 2.59", "guest's_Bader_charge_e": 0.15, "cell's_moment_μB": 0}}}, "0": {"mean_from_its_crystal_eV": {"r²SCAN": -0.65, "r²SCAN+rVV10": -0.67, "PBEsol": -0.89}, "mean_from_the_free_atom_eV": {"r²SCAN": -6.06, "r²SCAN+rVV10": -6.46, "PBEsol": -7.56, "HSE06": -5.2, "DD-PBE0": -5.67}, "r²SCAN_lowest_sites": {"cell 1": {"from_its_crystal_eV": -0.28, "film's_bonds_changed": {"broken": {"As–Se": 2, "Se–Se": 1}, "made": {"As–Se": 1}}, "neighbours_Å": "As 2.38, Se 2.45, Se 2.46, Se 2.48, Se 2.52, Se 2.57", "guest's_Bader_charge_e": 0.23, "cell's_moment_μB": 1.0, "guest's_Hirshfeld_moment_μB": 0.07, "atoms_within_3.6_Å_of_the_guest_xyz": "As -1.22 -1.97 0.53; Se 1.77 -1.59 -0.57; Se 0.90 0.54 2.22; Se -1.73 1.61 0.76; Se -0.57 0.06 -2.45; Se 1.21 2.12 -0.80; As 1.72 -0.90 -2.84"}, "cell 2": {"film's_bonds_changed": {"broken": {"As–Se": 11}, "made": {"As–Se": 8, "As–As": 1}}, "neighbours_Å": "As 2.36, As 2.40, Se 2.49, Se 2.50, Se 2.50, Se 2.60", "guest's_Bader_charge_e": 0.16, "cell's_moment_μB": 1.0}}}, "+1": {"mean_from_its_crystal_eV": {"r²SCAN": -0.71, "r²SCAN+rVV10": -0.71, "PBEsol": -0.81}, "mean_from_the_free_atom_eV": {"r²SCAN": -6.11, "r²SCAN+rVV10": -6.5, "PBEsol": -7.49, "HSE06": -5.39, "DD-PBE0": -5.79}, "r²SCAN_lowest_sites": {"cell 1": {"from_its_crystal_eV": -0.19, "charge_correction_in_that_eV": 0.12, "film's_bonds_changed": {"broken": {"As–Se": 1}}, "neighbours_Å": "As 2.40, As 2.42, Se 2.47, Se 2.50, Se 2.52, Se 2.60", "guest's_Bader_charge_e": 0.15, "cell's_moment_μB": 0, "atoms_within_3.6_Å_of_the_guest_xyz": "As 1.58 -0.28 1.78; As -0.13 -2.29 -0.79; Se -1.41 1.08 -1.71; Se 1.52 -0.81 -1.82; Se -1.95 0.48 1.53; Se 0.62 2.49 0.41; As -1.83 2.80 0.80"}, "cell 2": {"from_its_crystal_eV": -1.22, "charge_correction_in_that_eV": 0.08, "film's_bonds_changed": {"broken": {"As–Se": 15, "As–As": 1}, "made": {"As–As": 2, "As–Se": 13}}, "neighbours_Å": "As 2.37, As 2.37, Se 2.48, Se 2.51, Se 2.52, Se 2.53", "guest's_Bader_charge_e": 0.18, "cell's_moment_μB": 0, "atoms_within_3.6_Å_of_the_guest_xyz": "As -2.23 0.24 0.77; As 0.97 1.30 1.73; Se 0.18 -2.26 1.00; Se 2.34 -0.66 -0.64; Se 0.18 2.24 -1.14; Se -1.18 -0.90 -2.05; As 2.52 -1.91 1.57; As 2.02 2.96 0.19"}}}, "+2": {"mean_from_its_crystal_eV": {"r²SCAN": 0.11, "r²SCAN+rVV10": 0.1, "PBEsol": -0.28}, "mean_from_the_free_atom_eV": {"r²SCAN": -5.3, "r²SCAN+rVV10": -5.69, "PBEsol": -6.95, "HSE06": -4.57, "DD-PBE0": -5.02}, "r²SCAN_lowest_sites": {"cell 1": {"charge_correction_in_that_eV": 0.32, "film's_bonds_changed": {"broken": {"As–Se": 4}, "made": {"As–Se": 2, "Se–Se": 2}}, "neighbours_Å": "As 2.40, As 2.41, Se 2.47, Se 2.52, Se 2.54, Se 2.59", "guest's_Bader_charge_e": 0.13, "cell's_moment_μB": 1.0, "guest's_Hirshfeld_moment_μB": 0.12, "atoms_within_3.6_Å_of_the_guest_xyz": "As -0.10 -0.53 2.34; As 1.99 1.34 -0.22; Se 0.97 -2.24 -0.36; Se -1.03 2.16 0.78; Se -2.18 -1.30 0.00; Se -0.66 0.53 -2.45; Se 0.92 3.45 0.12; Se 1.31 -2.43 2.30"}, "cell 2": {"from_its_crystal_eV": -0.35, "charge_correction_in_that_eV": 0.34, "film's_bonds_changed": {"broken": {"As–Se": 15, "As–As": 1}, "made": {"As–As": 2, "As–Se": 13}}, "neighbours_Å": "As 2.37, As 2.38, Se 2.48, Se 2.51, Se 2.52, Se 2.53", "guest's_Bader_charge_e": 0.19, "cell's_moment_μB": 1.0, "guest's_Hirshfeld_moment_μB": 0.02, "atoms_within_3.6_Å_of_the_guest_xyz": "As -2.23 0.25 0.76; As 0.96 1.31 1.73; Se 0.17 -2.27 1.00; Se 0.20 2.24 -1.13; Se 2.35 -0.67 -0.61; Se -1.16 -0.89 -2.06; As 2.51 -1.90 1.60; As 2.03 2.95 0.20"}}}, "+3": {"mean_from_its_crystal_eV": {"r²SCAN": 0.59, "PBEsol": 0.1}, "mean_from_the_free_atom_eV": {"r²SCAN": -4.82, "r²SCAN+rVV10": -5.22, "PBEsol": -6.58, "HSE06": -4.21, "DD-PBE0": -4.64}, "r²SCAN_lowest_sites": {"cell 1": {"from_its_crystal_eV": 0.98, "charge_correction_in_that_eV": 0.75, "film's_bonds_changed": {"broken": {"As–Se": 5}, "made": {"As–Se": 3, "Se–Se": 2}}, "neighbours_Å": "As 2.42, As 2.43, Se 2.46, Se 2.49, Se 2.53, Se 2.59", "guest's_Bader_charge_e": 0.15, "cell's_moment_μB": 0, "atoms_within_3.6_Å_of_the_guest_xyz": "As -0.18 -0.48 2.36; As 2.04 1.32 -0.14; Se 0.87 -2.28 -0.31; Se -2.17 -1.21 0.03; Se -0.98 2.22 0.71; Se -0.64 0.54 -2.45; Se 1.21 -2.40 2.38"}, "cell 2": {"from_its_crystal_eV": 0.2, "charge_correction_in_that_eV": 0.74, "film's_bonds_changed": {"broken": {"As–Se": 9, "As–As": 1}, "made": {"As–Se": 10}}, "neighbours_Å": "As 2.40, As 2.40, Se 2.48, Se 2.50, Se 2.53, Se 2.69", "guest's_Bader_charge_e": 0.16, "cell's_moment_μB": 0}}}}, "doubts": ["Some of these results are doubtful; see the notes after them."], "notes_on_the_results": {"doubts": ["No lower charge than the stablest was tried.", "At charge 0 in cell 2, in r²SCAN, r²SCAN+rVV10, PBEsol, HSE06 and DD-PBE0, a hole lies in the film, or in a new bond between its anions.", "At charge 0 in cell 2, the program questions the state or energy in r²SCAN, r²SCAN+rVV10 and PBEsol (unconfirmed_state).", "At charge +1 in cell 1, the guest binds to or undoes a flaw of the cell's own (As with 4 bonds), which may hold some of the charge, and may be rarer in a real film.", "At charge +1 in cell 2, the guest binds to or undoes a flaw of the cell's own (Se with 1 bonds), which may hold some of the charge, and may be rarer in a real film.", "At charge +2 in cell 1, the guest binds to or undoes a flaw of the cell's own (As with 4 bonds), which may hold some of the charge, and may be rarer in a real film.", "At charge +2 in cell 2, in r²SCAN, r²SCAN+rVV10, PBEsol, HSE06 and DD-PBE0, a hole lies in the film, or in a new bond between its anions.", "At charge +2 in cell 2, the guest binds to or undoes a flaw of the cell's own (Se with 1 bonds), which may hold some of the charge, and may be rarer in a real film.", "At charge +3 in cell 1, the guest binds to or undoes a flaw of the cell's own (As with 4 bonds, Se with 3 bonds), which may hold some of the charge, and may be rarer in a real film.", "At charge +3 in cell 2, the guest binds to or undoes a flaw of the cell's own (Se with 1 bonds), which may hold some of the charge, and may be rarer in a real film."]}, "run_times": ["the guest's starting places, by geometry alone, 2 runs: 19 to 24 s each on 4 vCPUs (Intel Xeon).", "relaxations with a learned potential, and not DFT, 20 runs (106 atoms): 3 to 22 s each on one shared H100.", "relaxations at each charge, in r²SCAN at the searches' cutoff, in our DFT code, 2 runs (106 atoms): 245 to 312 s each on one H100.", "single points in r²SCAN, then r²SCAN+rVV10, then PBEsol, with the search for lower states, in our DFT code, 12 runs (105 to 106 atoms): 141 to 2,110 s each on 8 vCPUs (AMD EPYC, AMD EPYC 9755).", "single points in HSE06, then DD-PBE0, with the search for lower states, in our DFT code, 2 runs (105 atoms): 23 to 62 s each on one H200.", "relaxations of the film with the guest taken out, in r²SCAN at the searches' cutoff, in our DFT code, 7 runs (105 atoms): 360 to 1,562 s each on 4 vCPUs (AMD EPYC 9755).", "single points in r²SCAN, with the search for lower states, in our DFT code, 7 runs (105 atoms): 185 to 1,408 s each on 8 vCPUs (AMD EPYC 9755).", "single points in HSE06, then DD-PBE0, with the search for lower states, in our DFT code, 10 runs (106 atoms): 52 to 93 s each on one H100.", "relaxations at each charge, in r²SCAN at the searches' cutoff, in our DFT code, 6 runs (106 atoms): 697 to 2,860 s each on 4 vCPUs (AMD EPYC 9755).", "the free atom in r²SCAN, in our DFT code (1 atoms): 34 s on 8 vCPUs (AMD EPYC).", "the free atom in r²SCAN+rVV10, in our DFT code (1 atoms): 91 s on 8 vCPUs (Intel Xeon).", "the free atom in PBEsol, in our DFT code (1 atoms): 21 s on 8 vCPUs (AMD EPYC).", "the free atom in HSE06, in our DFT code (1 atoms): 59 s on 8 vCPUs (Intel Xeon).", "the free atom in DD-PBE0, in our DFT code (1 atoms): 49 s on 8 vCPUs (Intel Xeon).", "the guest's own crystal, relaxed in r²SCAN, in our DFT code (1 atoms): 12 s on 8 vCPUs (AMD EPYC).", "the guest's own crystal, relaxed in r²SCAN+rVV10, in our DFT code (1 atoms): 25 s on 8 vCPUs (Intel Xeon).", "the guest's own crystal, relaxed in PBEsol, in our DFT code (1 atoms): 13 s on 8 vCPUs (AMD EPYC)."]}